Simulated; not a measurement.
{"subject": "Segregation of Cu in place of Ir to the coincidence interface of IrAl(110) with Ta-terminated WC-type TaN(0001)", "series": ["Guests in place of Ir at the coincidence interface of IrAl(110) with Ta-terminated WC-type TaN(0001), in which the guest changes", "Cu in place of Ir at the interfaces of IrAl (CsCl type), in which the other material or the faces that meet changes"], "method": "Plane-wave PAW r²SCAN, at a cutoff of 570 eV, with no spin–orbit coupling, zero-point energy or entropy. The periodic cell has 220 sites and one guest for every 1.14 nm² of the interface, 9.9 Å from its images. Its size is fixed, and its second interface, whose atoms are held, is 13.0 Å away across the IrAl. The learned potential PET-MAD proposed forms at the interface from 80 starts. r²SCAN relaxed 9 of those forms, mostly the likeliest to be lowest. The perfect crystal, in a cell of 128 sites, was searched likewise. Throughout, the perfect crystal included, the guest replaces one Ir atom. It may prefer another sort of site, which isn't compared here. A guest beside a vacancy wasn't tried, and a large one may lie lower there. Nor was it tried on the sites of the TaN or inside that, where it may lie lower. Relaxations ran to 0.015 eV/Å, looser than the program's default, on 4 k-points with a Gaussian smearing of 0.25 eV. Each energy is a single point on 21 k-points, at a smearing of 0.15 eV, with a search for lower electronic states, extrapolated to no smearing. In those the program solves a few k-points and interpolates to the rest, which isn't its default, and the search's trials take a coarser mesh. The other cells' meshes are about as dense. The other methods are such single points on r²SCAN's lowest structures, scaled to their own volume of IrAl: PBEsol (480 eV, lengths × 0.9984) and RPBE (480 eV, lengths × 1.0128). Neighbours are an element's atoms up to 1.25 times as far as its nearest. A Bader charge is left out where the program warned that the basins are ill-defined. A segregation energy is a form's energy less that of the guest's lowest form in the perfect crystal, so a negative one means that the interface binds it. Whether the guest would dissolve or precipitate isn't tested.", "known_errors": "In our tests on 6 cases at interfaces, twice the area moved the lowest segregation energy by 0.04 eV on average (8% of the mean size, and at most 0.11 eV), and the change in the work of separation by 0.07 eV on average (8% of the mean size, and at most 0.18 eV). Harder searches on other potentials found a form over 0.05 eV lower, in the bulk or at the interface, in none of 20 random cases, and on the faces in 4 of 20. None of those tests had a compound wire or SiO2. Perfect IrAl is barely stable against vacancies, and in r²SCAN slightly unstable. ", "lab_check": "Too few measurements could be compared to pass or fail our segregation energies at interfaces. Against the only one, a loosely measured enthalpy at Al's interface with Al₂O₃, r²SCAN bound the guest too weakly, by 57% of the measured size.", "clean_interface": {"method": "r²SCAN", "surface_cells_of_wire_and_partner": [9, 16], "angle_between_their_shortest_lattice_vectors_deg": 5.9, "wire_strain_percent": 0, "partner_principal_strains_percent": [-0.4, -4.2], "wire_thickness_A": 13.0, "partner_thickness_A": 11.1, "wire_atoms_in_a_full_layer": 18, "wire_atoms_added_at_the_interface": 0, "wires_outer_layers": [{"atoms": 18, "spacing_from_the_partners_first_layer_A": 2.38}], "pairs_across_the_interface": {"Al-N": {"shortest_A": 3.87}, "Al-Ta": {"shortest_A": 2.74, "within_3.49_A": {"pairs_per_nm2": 24.5, "mean_A": 2.96}}, "Ir-N": {"shortest_A": 3.82}, "Ir-Ta": {"shortest_A": 2.73, "within_3.73_A": {"pairs_per_nm2": 27.2, "mean_A": 3.01}}}, "work_of_separation_J_m2": 4.76, "work_of_parting_one_layer_within_the_wire_J_m2": 3.9, "found_by": "learned potentials' searches over translations and the number of the wire's formula units, with the lowest forms relaxed in r²SCAN. The orientation and termination were chosen, and the interface was kept sharp."}, "in_the_perfect_crystal": [{"form": "in place of Ir", "r²SCAN": {"site_without_the_guest": {"neighbours": "8 Al at a mean 2.59 Å and 6 Ir at a mean 2.99 Å", "Voronoi_volume_A3": 13.4}, "guest_to_neighbours_A": {"Al": [2.54, 2.54, 2.54, 2.54, 2.54, 2.54, 2.54, 2.54], "Ir": [3.0, 3.0, 3.0, 3.01, 3.01, 3.01]}, "guest_Voronoi_volume_A3": 12.9, "largest_move_of_the_host_A": 0.05, "guest_Bader_charge_e": -0.73}}], "at_the_interface": [{"form": "in place of Ir, 1.2 Å from the plane", "such_places_per_nm2": 0.88, "r²SCAN": {"site_without_the_guest": {"neighbours": "6 Al at a mean 2.57 Å, 3 Ta at a mean 2.95 Å and 4 Ir at a mean 3.01 Å", "Voronoi_volume_A3": 14.2}, "guest_to_neighbours_A": {"Al": [2.47, 2.5, 2.52, 2.52, 2.62, 2.69], "Ta": [2.71, 2.92, 3.05], "Ir": [2.98, 2.98, 2.99, 3.22]}, "guest_Voronoi_volume_A3": 14.0, "largest_move_of_the_host_A": 0.11, "segregation_energy_eV": 0.08}}, {"form": "in place of Ir, 1.2 Å from the plane", "such_places_per_nm2": 0.88, "r²SCAN": {"site_without_the_guest": {"neighbours": "6 Al at a mean 2.57 Å, 3 Ta at a mean 2.95 Å and 4 Ir at a mean 3.00 Å", "Voronoi_volume_A3": 14.2}, "guest_to_neighbours_A": {"Al": [2.46, 2.51, 2.53, 2.53, 2.6, 2.62], "Ta": [2.72, 2.84, 3.18], "Ir": [2.97, 2.99, 3.0, 3.14]}, "guest_Voronoi_volume_A3": 13.8, "largest_move_of_the_host_A": 0.14, "segregation_energy_eV": 0.08}}, {"form": "in place of Ir, 1.2 Å from the plane", "such_places_per_nm2": 0.88, "r²SCAN": {"site_without_the_guest": {"neighbours": "6 Al at a mean 2.59 Å, 3 Ta at a mean 2.97 Å and 4 Ir at a mean 2.99 Å", "Voronoi_volume_A3": 14.2}, "guest_to_neighbours_A": {"Al": [2.47, 2.52, 2.53, 2.56, 2.57, 2.59], "Ta": [2.73, 2.78, 3.39], "Ir": [2.97, 2.98, 2.99, 3.03]}, "guest_Voronoi_volume_A3": 13.8, "largest_move_of_the_host_A": 0.09, "guest_Bader_charge_e": -0.84, "segregation_energy_eV": 0.27}}, {"form": "in place of Ir, 1.2 Å from the plane", "such_places_per_nm2": 0.88, "r²SCAN": {"site_without_the_guest": {"neighbours": "6 Al at a mean 2.59 Å, 3 Ta at a mean 2.96 Å and 4 Ir at a mean 3.05 Å", "Voronoi_volume_A3": 14.6}, "guest_to_neighbours_A": {"Al": [2.5, 2.51, 2.53, 2.54, 2.63, 2.73], "Ta": [2.72, 2.93, 3.03], "Ir": [2.98, 2.99, 2.99, 3.25]}, "guest_Voronoi_volume_A3": 14.3, "largest_move_of_the_host_A": 0.2, "segregation_energy_eV": 0.35}}, {"form": "in place of Ir, 3.4 Å from the plane", "such_places_per_nm2": 0.88, "r²SCAN": {"site_without_the_guest": {"neighbours": "8 Al at a mean 2.59 Å and 6 Ir at a mean 2.99 Å", "Voronoi_volume_A3": 13.4}, "guest_to_neighbours_A": {"Al": [2.53, 2.55, 2.56, 2.56, 2.57, 2.58, 2.59, 2.62], "Ir": [2.95, 2.97, 2.98, 2.99, 3.05, 3.05]}, "guest_Voronoi_volume_A3": 13.2, "largest_move_of_the_host_A": 0.05, "guest_Bader_charge_e": -0.66, "segregation_energy_eV": 0.42}}, {"form": "in place of Ir, 3.4 Å from the plane", "such_places_per_nm2": 0.88, "r²SCAN": {"site_without_the_guest": {"neighbours": "8 Al at a mean 2.59 Å and 6 Ir at a mean 2.98 Å", "Voronoi_volume_A3": 13.4}, "guest_to_neighbours_A": {"Al": [2.52, 2.55, 2.55, 2.56, 2.57, 2.58, 2.59, 2.64], "Ir": [2.93, 2.97, 2.97, 2.99, 3.02, 3.06]}, "guest_Voronoi_volume_A3": 13.1, "largest_move_of_the_host_A": 0.04, "guest_Bader_charge_e": -0.66, "segregation_energy_eV": 0.43}}, {"form": "in place of Ir, 3.4 Å from the plane (the tightest site)", "such_places_per_nm2": 0.88, "r²SCAN": {"site_without_the_guest": {"neighbours": "8 Al at a mean 2.59 Å and 6 Ir at a mean 2.99 Å", "Voronoi_volume_A3": 13.4}, "guest_to_neighbours_A": {"Al": [2.53, 2.54, 2.54, 2.56, 2.56, 2.58, 2.59, 2.62], "Ir": [2.93, 2.98, 3.0, 3.0, 3.02, 3.05]}, "guest_Voronoi_volume_A3": 13.1, "largest_move_of_the_host_A": 0.06, "guest_Bader_charge_e": -0.69, "segregation_energy_eV": 0.51}}, {"form": "in place of Ir, 1.1 Å from the plane (the roomiest site)", "such_places_per_nm2": 0.88, "r²SCAN": {"site_without_the_guest": {"neighbours": "6 Al at a mean 2.62 Å, 3 Ta at a mean 2.92 Å and 4 Ir at a mean 3.06 Å", "Voronoi_volume_A3": 14.7}, "guest_to_neighbours_A": {"Al": [2.55, 2.58, 2.6, 2.63, 2.66, 2.71], "Ta": [2.73, 2.74, 3.31], "Ir": [3.01, 3.02, 3.03, 3.06]}, "guest_Voronoi_volume_A3": 14.7, "largest_move_of_the_host_A": 0.05, "segregation_energy_eV": 0.62}}], "lowest_form": {"segregation_energy_eV": {"r²SCAN": 0.08, "PBEsol": 0.07, "RPBE": 0.04}, "agreement": "In r²SCAN and PBEsol the guest prefers the bulk. In RPBE the value is within 0.05 eV of zero. They span 0.04 eV, or 50% of the largest."}, "cohesion": {"method": "The cell is parted between its two materials by 13 Å of vacuum, with a dipole correction, and relaxed. The change in the work of separation is the guest's energy on the faces less that in its lowest form at the interface (Rice and Wang's measure), so a positive one strengthens it and a negative one embrittles it. This is ideal brittle parting, with no plasticity, and it matters only as far as the guest gathers there. r²SCAN relaxed 4 of the potential's forms on the faces. The two materials stay joined at the cell's second interface.", "lab_check": "This sort missed its lab check, of the sign of a guest's effect on adhesion. With the guest in the lowest form that counted on either face, r²SCAN (in some cases r²SCAN+rVV10) had the right sign in 12 of 13 cases where it lowers a measured adhesion, and in 6 of 11 where it raises one (3 of 11 before we found values on oxides' faces unsound, and stopped counting them). With the guest kept on the wire's face those were 9 of 13 and 9 of 11. Most of the measurements are loose, and a bare face can be far more reactive than a real one.", "doubts": ["Some of these results are doubtful; see the notes after them."], "with_the_guest_on_the_face_of_the_wire": {"form": "in place of Ir, 0.2 Å beneath the outermost plane of the face of IrAl", "r²SCAN": {"site_without_the_guest": {"neighbours": "6 Al at a mean 2.56 Å and 4 Ir at a mean 2.98 Å"}, "guest_to_neighbours_A": {"Al": [2.51, 2.52, 2.64, 2.65, 2.65, 2.65], "Ir": [2.94, 2.94, 2.94, 2.95]}, "largest_move_of_the_host_A": 0.06, "guest_Bader_charge_e": -0.55, "change_in_work_function_eV": -0.03, "segregation_energy_eV": -0.51}, "change_in_work_of_separation_eV_per_guest": {"r²SCAN": -0.58, "PBEsol": -0.61, "RPBE": -0.54}, "at_this_coverage": {"r²SCAN": {"J_m2": -0.08, "percent_of_the_clean_work": -1.7}}, "agreement": "The methods agree on the sign. In r²SCAN, PBEsol and RPBE it lowers the work of separation of the interface. They span 0.07 eV, or 11% of the largest."}, "with_the_guest_on_the_face_of_the_other_material": {"form": "2.0 Å beyond the outermost plane of the face of TaN, with one Ir site left empty on the other face", "r²SCAN": {"site_without_the_guest": {"neighbours": "6 Al at a mean 2.56 Å and 4 Ir at a mean 2.98 Å"}, "guest_to_neighbours_A": {"Ta": [2.59, 2.59, 2.6], "N": [3.44]}, "largest_move_of_the_host_A": 0.17, "guest_Bader_charge_e": -0.39, "change_in_work_function_eV": -0.36, "segregation_energy_eV": 0.35}, "change_in_work_of_separation_eV_per_guest": {"r²SCAN": 0.27, "PBEsol": 0.33, "RPBE": 0.04}, "at_this_coverage": {"r²SCAN": {"J_m2": 0.04, "percent_of_the_clean_work": 0.8}}, "agreement": "In r²SCAN and PBEsol it raises the work of this parting, which isn't the easiest. In RPBE the value is within 0.05 eV of zero. They span 0.29 eV, or 88% of the largest."}, "notes_on_the_results": {"doubts": ["In r²SCAN, on the faces, the cell without the guest is magnetic, which may be an artefact.", "The clean IrAl parts more easily within itself, so this isn't where the joint would break, and its own atoms may also gain by staying on the other face."]}}, "structure": {"about": "The lowest form at the interface, relaxed in r²SCAN, in Å, from the guest outwards. The interface is normal to z.", "cell": [[8.981, 4.234, 0.0], [-8.981, 8.467, 0.0], [-0.547, 1.34, 24.128]], "atoms": "Cu 0.00 0.00 0.00; Al 1.44 -2.01 0.00; Al 1.39 2.08 0.00; Al -1.54 -1.99 -0.02; Al 1.39 0.04 -2.11; Al -1.64 0.04 -2.04; Al -1.67 2.10 0.02; Ta -1.07 0.73 2.38; Ta 1.69 0.44 2.33; Ir -0.11 -2.05 -2.16; Ir -0.14 2.12 -2.10; Ir 2.99 0.07 -0.04; Ta 0.03 -1.90 2.38; Ir -3.22 0.01 0.01; Ta -2.77 -1.64 2.38; Ta 0.67 3.17 2.39; Ir -0.11 -4.09 0.02; N 0.45 1.50 3.84; N -1.25 -0.90 3.86; Ir 2.88 -2.07 -2.19; Ir 2.87 2.14 -2.15; Ir -0.14 0.03 -4.24; Ir -0.25 4.29 0.08; Ta 2.89 -2.12 2.38; N 1.56 -1.16 3.85; Ir -3.10 -2.09 -2.18; Ir -3.16 2.14 -2.10; Ta -3.79 1.07 2.41; Ta -2.10 3.45 2.39; Al 4.37 -2.04 0.01; N -2.33 1.78 3.88; Al 1.36 -4.18 -2.11; Al 4.40 0.04 -2.15; Al 1.32 4.25 -2.04; Al 1.35 2.14 -4.22; Al 4.45 2.13 -0.06; Al 1.36 -2.09 -4.27; Al -1.60 -4.18 -2.13; Ir 2.82 -4.12 0.03; Al -1.64 2.14 -4.20; Al -1.66 4.25 -2.06; Al -1.62 -2.08 -4.26; Ta 3.42 2.90 2.38; Ta 4.53 0.18 2.35; Al -4.67 0.03 -2.06; Ir 2.86 0.03 -4.27; Ta -1.60 -4.29 2.36; N 3.25 1.22 3.82; Al -4.72 2.16 0.04; N -0.10 -3.55 3.84; Ta 1.26 -4.53 2.37; Ir -3.14 0.03 -4.22; Ir -3.20 4.32 0.06; Ta -1.03 0.79 5.30; Ta 1.77 0.53 5.28; Ta 0.09 -1.86 5.29; N -4.04 -0.61 3.85; N -0.63 4.17 3.87; N -2.92 -3.29 3.83; N 2.16 3.90 3.86; Ir 5.95 0.09 0.00; Ir -0.13 -4.20 -4.26; Ir -0.15 4.26 -4.21; N 4.39 -1.41 3.86; N 2.73 -3.79 3.85; Ta -2.72 -1.59 5.29; Ta 0.66 3.18 5.30; Ir -6.24 0.00 0.09; Ta -0.39 5.84 2.43; Al 4.34 -4.20 -2.08; Ta 2.90 -2.12 5.29; Al 4.36 -2.09 -4.27; Al 1.35 0.02 -6.37; Al -1.64 0.02 -6.35; Ir 5.86 -2.07 -2.16; Ta -4.90 3.71 2.39; Al -4.64 2.14 -4.21; Al -4.62 -2.09 -4.25; Ir 2.85 -4.21 -4.24; Ta -3.83 1.06 5.32; Ta 5.75 -2.36 2.40; Ir -0.14 2.13 -6.33; Ta -2.14 3.45 5.31; Ir -0.14 -2.10 -6.38; N -5.12 2.06 3.90; Ir -3.14 4.26 -4.22; N -3.44 4.43 3.86; Ir -6.16 2.15 -2.11; N -1.22 -0.88 6.75; N 0.47 1.51 6.75; Ta 3.46 2.91 5.29; Ta -1.59 -4.24 5.30; Ta 4.58 0.26 5.28; N 1.59 -1.14 6.74; Ta 1.22 -4.50 5.31; Ta -6.56 1.35 2.43; Ir 5.86 0.03 -4.28; Ir 2.85 2.13 -6.35; Ir 2.85 -2.10 -6.39; Ir -3.13 2.14 -6.32; N -2.33 1.77 6.76; Ir -3.14 -2.10 -6.37; Ir -6.14 0.02 -4.21; N 3.28 1.24 6.74; Al 7.32 -2.04 0.02; N -0.10 -3.52 6.76; Al 4.34 0.02 -6.39; Al 1.36 4.25 -6.33; Al 1.36 -4.21 -6.37; Al -1.63 4.25 -6.33; Al -1.64 -4.21 -6.39; Al -4.63 0.02 -6.33; N -4.02 -0.61 6.75; Ta -0.46 5.83 5.32; N -0.65 4.15 6.77; Al -7.70 2.19 0.04; N -2.90 -3.26 6.75; N 2.16 3.89 6.76; Ta 5.71 -2.38 5.31; Ta -4.95 3.71 5.31; N 4.39 -1.41 6.75; N 2.71 -3.79 6.77; Ta -1.01 0.81 8.21; N 7.22 -1.67 3.88; Ta 1.79 0.54 8.19; Ta 0.10 -1.85 8.21; Ir -0.16 0.02 -8.47; Ta -6.63 1.33 5.32; Al 7.34 -2.09 -4.25; N -5.14 2.04 6.77; Al 4.35 -4.21 -6.35; Ta -2.70 -1.58 8.21; N -3.46 4.42 6.77; Ta 0.66 3.18 8.22; Al 1.35 2.14 -8.48; Al -1.62 2.14 -8.46; Ir 5.84 -2.10 -6.37; Al 1.33 -2.11 -8.56; Al -1.67 -2.11 -8.54; Ir 2.83 0.01 -8.49; Ta 2.90 -2.11 8.21; Ir -0.14 -6.33 -6.35; Al -7.63 2.14 -4.22; Ir -3.14 0.03 -8.44; Ir -6.13 2.14 -6.32; N -7.92 2.31 3.89; Ta -3.83 1.07 8.22; Ta -2.15 3.44 8.23; Ir 8.83 -2.07 -2.13; Ta -1.59 -4.23 8.21; Ta 3.47 2.92 8.21; Ta 4.59 0.27 8.20; Ir -0.12 4.24 -8.41; Ta 1.21 -4.50 8.23; Ir -0.15 -4.22 -8.48; N -1.19 -0.84 9.65; N 0.50 1.53 9.63; Al 4.33 -2.11 -8.56; N 1.60 -1.11 9.64; Al -4.61 2.13 -8.45; Ir 2.86 -4.23 -8.46; Al -4.65 -2.10 -8.51; Ir -3.12 4.23 -8.43; N 7.20 -1.67 6.77; N -2.32 1.79 9.65; Ta -0.47 5.82 8.23; N 3.31 1.27 9.63; N -0.10 -3.51 9.66; Ta 5.70 -2.38 8.22; Ir 5.82 0.01 -8.49; Ta -4.96 3.71 8.23; Ir -6.12 0.02 -8.41; N -4.00 -0.59 9.67; N -0.66 4.14 9.69; N -2.89 -3.23 9.64; N 2.17 3.89 9.68; Ta -6.64 1.33 8.23; N 4.39 -1.40 9.65; N -7.95 2.30 6.78; Al 1.28 0.03 -10.64; N 2.69 -3.79 9.69; Al -1.69 0.03 -10.62; Ir -0.14 2.17 -10.61; Ir -0.25 -2.09 -10.68; N -5.15 2.04 9.67; Ta -0.95 0.83 11.10; N -3.49 4.40 9.69; Ir 2.81 2.19 -10.63; Ir -3.08 2.15 -10.60; Ir 2.77 -2.14 -10.69; Ta 1.87 0.57 11.08; Ta 0.12 -1.83 11.11; Ir -3.22 -2.06 -10.66; Al 7.35 -2.11 -8.51; Al 4.27 0.01 -10.64; Al -1.56 4.25 -10.58; Al 1.40 4.27 -10.60; Al 1.37 -4.27 -10.61; Ta -2.65 -1.56 11.12; Al -1.67 -4.25 -10.63; Al -7.61 2.13 -8.47; Al -4.64 0.04 -10.61; Ta 0.70 3.16 11.16; Ta 2.87 -2.11 11.12; Ta -3.79 1.09 11.13; Ta -2.16 3.39 11.17; Ta -1.61 -4.27 11.13; Ta 4.64 0.27 11.10; Ta 3.53 2.92 11.14; Ta 1.13 -4.57 11.16; N 7.17 -1.68 9.66; Al 4.42 -4.25 -10.57; Ir 5.86 -2.16 -10.62; Ir -0.08 -6.37 -10.55; Ir -6.05 2.13 -10.57; Ta -0.52 5.79 11.14; Ta 5.65 -2.42 11.13; N -7.98 2.30 9.67; Ta -5.03 3.63 11.18; Ta -6.66 1.33 11.14"}, "run_times": ["relaxations with the learned potential PET-MAD, which propose the guest's sites, 3 runs (128 to 220 atoms): 38 to 344 s each on 16 vCPUs (AMD EPYC, Intel Xeon).", "r²SCAN relaxation, 2 runs (128 atoms): 139 to 155 s each on 8 vCPUs (AMD EPYC).", "r²SCAN single point, with a search for lower electronic states, in the DFT code, 2 runs (128 to 220 atoms): 34 to 899 s each on one H200.", "r²SCAN single point, with a search for lower electronic states, in the DFT code (128 atoms): 421 s on 16 vCPUs (AMD EPYC).", "PBEsol stresses of the perfect crystal, for its lattice, in the DFT code (2 atoms): 8 s on 16 vCPUs (AMD EPYC).", "PBEsol single point, with a search for lower electronic states, in the DFT code, 2 runs (128 atoms): 115 to 142 s each on 16 vCPUs (AMD EPYC, Intel Xeon).", "RPBE stresses of the perfect crystal, for its lattice, in the DFT code (2 atoms): 8 s on 16 vCPUs (AMD EPYC).", "RPBE single point, with a search for lower electronic states, in the DFT code, 2 runs (128 atoms): 94 to 145 s each on 16 vCPUs (AMD EPYC, Intel Xeon).", "r²SCAN relaxation, 2 runs (220 atoms): 25 s each on one H200.", "r²SCAN relaxation, 9 runs (220 atoms): 460 to 1,436 s each on 16 vCPUs (AMD EPYC, Intel Xeon, Intel Xeon 6975P-C).", "r²SCAN relaxation, 6 runs (220 atoms): 19 to 40 s each on one H100.", "r²SCAN single point, with a search for lower electronic states, in the DFT code (220 atoms): 1,474 s on 32 vCPUs (AMD EPYC).", "r²SCAN single point, with a search for lower electronic states, in the DFT code, 10 runs (220 atoms): 74 to 762 s each on one H100.", "PBEsol single point, with a search for lower electronic states, in the DFT code, 3 runs (220 atoms): 42 to 83 s each on one H100.", "PBEsol single point, with a search for lower electronic states, in the DFT code, 2 runs (220 atoms): 41 to 67 s each on one H200.", "RPBE single point, with a search for lower electronic states, in the DFT code, 3 runs (220 atoms): 51 to 90 s each on one H100.", "RPBE single point, with a search for lower electronic states, in the DFT code, 2 runs (220 atoms): 46 to 72 s each on one H200."]}